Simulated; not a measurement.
{"formula": "Sc2ZrRu2", "space_group": "Cmmm", "property": "electric field gradients and quadrupole couplings", "method": {"name": "r²SCAN", "program": "dft", "known_error": "In our tests on 74 crystals, 83 quadrupole couplings of various elements lay typically 10% from the measured ones, and within 25% four times in five, though small ones can be far off."}, "notes": ["The gradients are for atoms at rest. Vzz is the tensor's principal value of largest size. A coupling is the size of eQVzz/h, for the isotope's tabulated quadrupole moment Q (Stone, IAEA, INDC(NDS)-0833, 2021)."], "caution": "Some of these results are doubtful; see the notes after them.", "structure": {"cell": {"a": 3.204, "b": 19.38, "c": 3.179}, "sites": [["Sc", "4i", 0, 0.1666, 0], ["Zr", "2a", 0, 0, 0], ["Ru", "4j", 0, 0.414, 0.5]], "relaxed_in": "r²SCAN", "starting_structure": "a calculated one from the Alexandria database"}, "values": {"sites": {"Sc": {"Vzz_1e21_V_per_m2": 1.3, "asymmetry": 0.42, "Vzz_axis": "along b", "isotope": "45Sc", "quadrupole_coupling_size_MHz": 6.89, "highest_NQR_line_MHz": 1.45}, "Zr": {"Vzz_1e21_V_per_m2": -2.91, "asymmetry": 0.14, "isotope": "91Zr", "quadrupole_coupling_size_MHz": 12.4, "highest_NQR_line_MHz": 3.7}, "Ru": {"Vzz_1e21_V_per_m2": 4.5, "asymmetry": 0.33, "isotope": "101Ru", "quadrupole_coupling_size_MHz": 50.0, "highest_NQR_line_MHz": 14.7}}}, "ground_state": {"method": "r²SCAN", "program": "dft", "energy_above_hull_meV_per_atom": 76, "magnetic_order": "none"}, "notes_on_the_results": {"notes": ["At Zr and Ru, a coarser mesh of k-points may change the gradient by up to a quarter, or by 0.04 × 10²¹ V/m² where it is small."]}, "run_times": {"this_property": ["r²SCAN single point with electric field gradients (5 atoms, 3,888 k-points): 16 s on 16 vCPUs (AMD EPYC).", "r²SCAN single point with electric field gradients (5 atoms, 1,920 k-points): 31 s on 4 vCPUs (Intel Xeon).", "Together these used 6.3 vCPU-minutes."]}}